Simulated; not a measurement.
{"material": "Mg(0001) on CaF₂(110) (fluorite structure)", "family": "metal films on oxides and halides", "design": {"metal": "Mg(0001)", "substrate": "CaF2(110)"}, "interface": "Mg(0001) on CaF₂(110) (fluorite structure)", "metal_structure": "hcp", "model": "A clean film on a clean face, at 0 K. It is strained to a common cell with at least six of its atoms to a layer, and never to a smaller one or a multiple of that, even where the two lattices match, so it usually meets the face at many different sites. The work of adhesion is the work to part them, or twice the metal's surface energy if that is less. The contact angle follows from it by the Young–Dupré equation.", "method": "r²SCAN+rVV10 with PAW at 450 eV, in the DFT code. The learned potential PET-MAD searched for the face's reconstruction and the film's placing, and DFT relaxed the lowest that it found, with the ceramic's lower half held and the film's outer layers rigid. There is no dipole correction. Each material's crystal and surface energy, and an insulator's band edges, were calculated once beforehand, and aren't among this design's timed runs.", "check_against_measurements": {"summary": "The work of adhesion was compared with published wetting, mostly read at second hand (Harding 1970, Ogino 1973, Li 1992, Gladkikh 2015, and others). Nearly all is of liquid drops, whose works were divided by 0.78, the median ratio of the liquids' measured tensions to the calculated surface energies. On 46 pairs, changes were 0.73 J/m² off, against 0.84 for predicting none, but changes of substrate alone were no better than predicting none, and Fe, Co and Ni on silica came out about 1 J/m² too low. So the least change is supported only for a change of metal. A single contact angle, fitted to all pairs, does better, at 0.60. Pairs that reacted in the laboratory were left out, though some are allowed here, such as Ti on MgO. The angle was not scored, and the height and the barrier are unchecked. Three pairs that were found later, on Y₂O₃ and BaTiO₃, were missed by 0.4 to 0.6 J/m², and leave those figures nearly as they are. Only 16 of the listed crystals were compared, so the rest are unchecked, as are films of Sb, Bi and compounds.", "properties": {"work of adhesion": {"bar": "missed, with an error in a change of 0.73 J/m² where at most 0.45 was allowed, and 73% of signs right where 80% were needed", "least_change_taken_as_resolved": "0.8 J/m²"}}, "failed": {"a work of adhesion's change between two substrates": "an error in a change of 0.68 J/m², against a bar of 0.45 and 0.60 for predicting no change"}}, "caution": "Some of these results are doubtful; see the notes after them.", "work_of_adhesion_J_per_m2": 0.47, "work_to_part_J_per_m2": 0.47, "work_to_part_before_sides_relax_J_per_m2": 0.96, "work_to_part_by_PET_MAD_J_per_m2": 0.5, "given_back_as_sides_relax_J_per_m2": {"film": 0.34, "ceramic": 0.16}, "contact_angle_degrees": 107, "metal_surface_energy_J_per_m2": 0.66, "ceramic_surface_energy_mean_of_both_faces_J_per_m2": 0.86, "first_layer_above_highest_ceramic_atom_angstrom": 2.6, "first_layer_to_nearest_ceramic_atom": {"Mg–F": {"least_angstrom": 2.0, "mean_angstrom": 3.15, "film_atoms": 12, "film_atoms_near_the_least": 3, "near_means_within_angstrom": 0.35}, "Mg–Ca": {"least_angstrom": 3.43, "mean_angstrom": 3.6, "film_atoms": 12, "film_atoms_near_the_least": 10, "near_means_within_angstrom": 0.35}}, "in_the_top_angstrom_of_a_cell_of_the_bare_face": "2 F and 1 Ca", "area_angstrom2": 103.7, "film_principal_strains": [0.0024, -0.0179], "angle_as_laid_between_film_shortest_in_plane_bond_and_face_shortest_repeat_degrees": 25.2, "k_mesh": [3, 3, 1], "electron_barrier_with_HSE06_edges_eV": 2.78, "ceramic_HSE06_gap_on_its_mesh_eV": 9.53, "barrier_range_over_the_middle_atoms_eV": 0.25, "barrier_definition": "The bulk's HSE06 conduction edge, lined up on the electrostatic potential at the slab's middle atoms, less the slab's r²SCAN+rVV10 Fermi level. The range is the span of those atoms' line-ups. That span is between single sites of a thin, relaxed slab, and isn't the mean's error. In 173 test designs the innermost atoms alone moved the mean by at most about 0.25 eV.", "bulk_HSE06_and_r2SCAN_edges_seconds_on_16_CPUs": 4, "structure_relaxed_by_PET_MAD": {"cell_angstrom": [[-7.66, 5.416, 0.0], [-3.83, -10.832, 0.0], [0.0, 0.0, 29.61]], "elements": ["F", "F", "F", "F", "F", "F", "F", "F", "F", "F", "Ca", "Ca", "Ca", "Ca", "Ca", "F", "F", "F", "F", "F", "F", "F", "F", "F", "F", "Ca", "Ca", "Ca", "Ca", "Ca", "F", "F", "F", "F", "F", "F", "F", "F", "F", "F", "Ca", "Ca", "Ca", "Ca", "Ca", "F", "F", "F", "F", "F", "F", "F", "F", "F", "F", "Ca", "Ca", "Ca", "Ca", "Ca", "F", "F", "F", "F", "F", "F", "F", "F", "F", "F", "Ca", "Ca", "Ca", "Ca", "Ca", "Mg", "Mg", "Mg", "Mg", "Mg", "Mg", "Mg", "Mg", "Mg", "Mg", "Mg", "Mg", "Mg", "Mg", "Mg", "Mg", "Mg", "Mg", "Mg", "Mg", "Mg", "Mg", "Mg", "Mg", "Mg", "Mg", "Mg", "Mg", "Mg", "Mg", "Mg", "Mg", "Mg", "Mg", "Mg", "Mg", "Mg", "Mg", "Mg", "Mg", "Mg", "Mg", "Mg", "Mg", "Mg", "Mg", "Mg", "Mg"], "positions_angstrom": [[-5.745, -1.289, 5.501], [-9.575, -6.705, 5.501], [-1.915, -1.289, 5.501], [-5.745, -6.705, 5.501], [-9.575, -1.289, 5.501], [-5.745, -4.122, 5.5], [-5.745, 1.294, 5.5], [-1.915, -4.122, 5.5], [-1.915, 1.294, 5.5], [-9.575, -4.122, 5.5], [-7.66, -5.414, 5.657], [-7.66, 0.002, 5.657], [-3.83, -5.414, 5.657], [-3.83, 0.002, 5.657], [-3.83, -10.83, 5.657], [-7.66, -4.054, 7.443], [-7.66, 1.362, 7.443], [-3.83, -4.054, 7.443], [-3.83, 1.362, 7.443], [-3.83, -9.47, 7.443], [-7.66, -1.358, 7.443], [-7.66, 4.058, 7.443], [-3.83, -1.358, 7.443], [-7.66, -6.774, 7.443], [-3.83, -6.774, 7.443], [-5.745, -2.706, 7.361], [-5.745, 2.71, 7.361], [-1.915, -2.706, 7.361], [-5.745, -8.123, 7.361], [-9.574, -2.706, 7.361], [-5.745, -1.354, 9.341], [-5.745, 4.062, 9.341], [-1.915, -1.354, 9.341], [-5.745, -6.77, 9.341], [-9.574, -1.354, 9.341], [-5.745, -4.062, 9.341], [-5.745, 1.354, 9.341], [-1.915, -4.062, 9.341], [-1.915, 1.354, 9.341], [-9.574, -4.062, 9.341], [-7.66, -5.416, 9.342], [-7.66, 0.0, 9.342], [-3.83, -5.416, 9.342], [-3.83, 0.0, 9.342], [0.0, 0.0, 9.342], [-7.584, -4.055, 11.308], [-7.639, 1.348, 11.345], [-3.835, -4.073, 11.335], [-3.792, 1.354, 11.345], [-3.965, -9.493, 11.379], [-7.668, -1.362, 11.25], [-7.637, 4.062, 11.359], [-3.78, -1.376, 11.256], [-7.638, -6.764, 11.345], [-3.91, -6.789, 11.307], [-5.741, -2.678, 11.212], [-5.738, 2.708, 11.216], [-1.895, -2.727, 11.198], [-5.764, -8.111, 11.188], [-9.579, -2.713, 11.266], [-5.762, -1.294, 13.09], [-9.494, -6.87, 13.354], [-1.957, -1.449, 13.303], [-5.75, -6.742, 13.552], [-9.569, -1.28, 13.115], [-5.69, -4.047, 13.502], [-5.682, 1.404, 13.336], [-1.924, -4.003, 13.33], [-2.012, 1.124, 13.751], [-9.582, -4.187, 13.099], [-7.656, -5.348, 13.147], [-7.663, -0.069, 13.157], [-3.784, -5.463, 13.132], [-3.882, -0.087, 13.099], [-3.799, -10.834, 13.216], [-8.376, -5.174, 16.46], [-10.918, -3.21, 16.396], [-11.337, -6.434, 16.556], [-11.537, -9.606, 16.563], [-11.833, -12.762, 16.406], [-13.433, -1.391, 15.656], [-13.729, -4.513, 15.824], [-13.553, -8.1, 14.87], [-14.452, -10.858, 16.441], [-17.022, -2.75, 14.892], [-16.545, -5.927, 16.353], [-16.977, -8.994, 15.494], [-9.05, -3.349, 18.953], [-11.626, -1.509, 18.956], [-11.946, -4.651, 18.971], [-12.251, -7.868, 19.034], [-12.587, -11.026, 19.001], [-14.078, 0.329, 18.807], [-14.483, -2.801, 18.496], [-14.712, -5.983, 18.832], [-15.1, -9.104, 18.853], [-9.378, -6.502, 18.997], [-9.631, -9.624, 18.938], [-17.632, -7.36, 18.908], [-8.316, -4.993, 21.547], [-10.869, -3.188, 21.547], [-11.188, -6.347, 21.547], [-11.508, -9.507, 21.547], [-11.827, -12.666, 21.547], [-13.422, -1.382, 21.547], [-13.742, -4.542, 21.547], [-14.061, -7.701, 21.547], [-14.38, -10.861, 21.547], [-16.295, -2.736, 21.547], [-16.614, -5.896, 21.547], [-16.933, -9.055, 21.547], [-9.061, -3.338, 24.11], [-11.614, -1.533, 24.11], [-11.933, -4.692, 24.11], [-12.252, -7.852, 24.11], [-12.571, -11.011, 24.11], [-14.167, 0.272, 24.11], [-14.486, -2.887, 24.11], [-14.805, -6.046, 24.11], [-15.125, -9.206, 24.11], [-9.38, -6.498, 24.11], [-9.699, -9.657, 24.11], [-17.678, -7.4, 24.11]]}, "structure_relaxed_by_DFT": {"cell_angstrom": [[-7.66, 5.416, 0.0], [-3.83, -10.832, 0.0], [0.0, 0.0, 29.61]], "elements": ["F", "F", "F", "F", "F", "F", "F", "F", "F", "F", "Ca", "Ca", "Ca", "Ca", "Ca", "F", "F", "F", "F", "F", "F", "F", "F", "F", "F", "Ca", "Ca", "Ca", "Ca", "Ca", "F", "F", "F", "F", "F", "F", "F", "F", "F", "F", "Ca", "Ca", "Ca", "Ca", "Ca", "F", "F", "F", "F", "F", "F", "F", "F", "F", "F", "Ca", "Ca", "Ca", "Ca", "Ca", "F", "F", "F", "F", "F", "F", "F", "F", "F", "F", "Ca", "Ca", "Ca", "Ca", "Ca", "Mg", "Mg", "Mg", "Mg", "Mg", "Mg", "Mg", "Mg", "Mg", "Mg", "Mg", "Mg", "Mg", "Mg", "Mg", "Mg", "Mg", "Mg", "Mg", "Mg", "Mg", "Mg", "Mg", "Mg", "Mg", "Mg", "Mg", "Mg", "Mg", "Mg", "Mg", "Mg", "Mg", "Mg", "Mg", "Mg", "Mg", "Mg", "Mg", "Mg", "Mg", "Mg", "Mg", "Mg", "Mg", "Mg", "Mg", "Mg"], "positions_angstrom": [[-5.745, -1.289, 5.501], [-9.575, -6.705, 5.501], [-1.915, -1.289, 5.501], [-5.745, -6.705, 5.501], [-9.575, -1.289, 5.501], [-5.745, -4.122, 5.5], [-5.745, 1.294, 5.5], [-1.915, -4.122, 5.5], [-1.915, 1.294, 5.5], [-9.575, -4.122, 5.5], [-7.66, -5.414, 5.657], [-7.66, 0.002, 5.657], [-3.83, -5.414, 5.657], [-3.83, 0.002, 5.657], [-3.83, -10.83, 5.657], [-7.66, -4.054, 7.443], [-7.66, 1.362, 7.443], [-3.83, -4.054, 7.443], [-3.83, 1.362, 7.443], [-3.83, -9.47, 7.443], [-7.66, -1.358, 7.443], [-7.66, 4.058, 7.443], [-3.83, -1.358, 7.443], [-7.66, -6.774, 7.443], [-3.83, -6.774, 7.443], [-5.745, -2.706, 7.361], [-5.745, 2.71, 7.361], [-1.915, -2.706, 7.361], [-5.745, -8.123, 7.361], [-9.574, -2.706, 7.361], [-5.745, -1.354, 9.341], [-5.745, 4.062, 9.341], [-1.915, -1.354, 9.341], [-5.745, -6.77, 9.341], [-9.574, -1.354, 9.341], [-5.745, -4.062, 9.341], [-5.745, 1.354, 9.341], [-1.915, -4.062, 9.341], [-1.915, 1.354, 9.341], [-9.574, -4.062, 9.341], [-7.66, -5.416, 9.342], [-7.66, 0.0, 9.342], [-3.83, -5.416, 9.342], [-3.83, 0.0, 9.342], [0.0, 0.0, 9.342], [-7.568, -4.048, 11.259], [-7.646, 1.353, 11.313], [-3.838, -4.073, 11.293], [-3.891, 1.368, 11.224], [-3.825, -9.47, 11.206], [-7.653, -1.356, 11.213], [-7.664, 4.064, 11.313], [-3.76, -1.366, 11.228], [-7.675, -6.758, 11.268], [-3.87, -6.787, 11.234], [-5.726, -2.671, 11.267], [-5.747, 2.72, 11.24], [-1.905, -2.72, 11.241], [-5.751, -8.132, 11.273], [-9.564, -2.709, 11.266], [-5.73, -1.185, 12.988], [-9.508, -6.843, 13.276], [-1.974, -1.436, 13.289], [-5.761, -6.722, 13.248], [-9.555, -1.233, 13.026], [-5.701, -4.014, 13.415], [-5.658, 1.459, 13.301], [-1.955, -3.977, 13.267], [-1.909, 1.203, 12.996], [-9.567, -4.184, 13.016], [-7.65, -5.367, 13.088], [-7.658, -0.042, 13.137], [-3.81, -5.492, 13.09], [-3.821, 0.008, 13.058], [-3.813, -10.773, 13.123], [-8.415, -5.179, 16.422], [-10.999, -3.272, 16.347], [-11.359, -6.455, 16.51], [-11.562, -9.62, 16.511], [-11.893, -12.786, 16.369], [-13.559, -1.51, 15.781], [-13.891, -4.596, 16.304], [-13.659, -8.094, 14.839], [-14.525, -10.884, 16.435], [-16.945, -2.696, 14.857], [-16.61, -6.07, 16.331], [-17.037, -9.086, 15.466], [-9.116, -3.384, 18.935], [-11.681, -1.559, 18.932], [-12.002, -4.707, 18.973], [-12.314, -7.899, 18.995], [-12.631, -11.056, 18.975], [-14.139, 0.28, 18.802], [-14.528, -2.84, 18.789], [-14.816, -6.052, 18.914], [-15.169, -9.166, 18.878], [-9.429, -6.546, 18.962], [-9.68, -9.676, 18.9], [-17.708, -7.42, 18.912], [-8.365, -5.038, 21.52], [-10.918, -3.232, 21.52], [-11.237, -6.392, 21.52], [-11.556, -9.551, 21.52], [-11.875, -12.711, 21.52], [-13.471, -1.427, 21.52], [-13.79, -4.586, 21.52], [-14.11, -7.746, 21.52], [-14.429, -10.905, 21.52], [-16.343, -2.781, 21.52], [-16.663, -5.94, 21.52], [-16.982, -9.1, 21.52], [-9.109, -3.383, 24.082], [-11.663, -1.578, 24.082], [-11.982, -4.737, 24.082], [-12.301, -7.896, 24.082], [-12.62, -11.056, 24.082], [-14.216, 0.228, 24.082], [-14.535, -2.932, 24.082], [-14.854, -6.091, 24.082], [-15.173, -9.25, 24.082], [-9.429, -6.542, 24.082], [-9.748, -9.702, 24.082], [-17.726, -7.445, 24.082]]}, "notes_on_the_results": {"warnings": ["The first layer has been pulled out of shape. For 2 of its 12 Mg, the nearest atom of the film's other layers is 4.35 to 4.37 Å away, against 3.14 Å as it was laid. Parting the film just behind that layer wasn't calculated.", "The ceramic's top, from which the height is taken, is at its highest F, and 0.23 Å above the bare face's. Of the atoms in its outer 1 Å, 3 of 10 F have risen by 0.11 to 0.24 Å, 1 of 5 Ca has risen by 0.11 Å and 4 of 10 F have sunk by 0.15 to 0.19 Å. The rest have kept their heights within 0.1 Å.", "In every placing that PET-MAD tried, some atom left its layer, so this interface is not abrupt."]}, "run_times": ["search of a film's placings with PET-MAD (123 atoms): 148 s on 16 vCPUs (AMD EPYC).", "r²SCAN+rVV10 relaxation of a slab, 5 runs (48 to 123 atoms): 39 to 1,164 s each on 16 vCPUs (AMD EPYC).", "r²SCAN+rVV10 levels of a slab (123 atoms): 101 s on 16 vCPUs (AMD EPYC)."]}